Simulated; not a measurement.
{"formula": "Zn2(O2)F4", "space_group": "C2/m", "property": "relaxed structure and formation energy", "method": {"name": "r²SCAN+rVV10", "program": "dft", "known_error": "On layered crystals in our tests, it missed measured formation enthalpies by 0.08 eV per atom and volumes by 1.9% on average; but in 131 F-rich crystals, r²SCAN+rVV10, mostly without a U, made every volume smaller than the measured one, by 6% on average. Its competing phases and elements may have used any of our builds. Put on one zero, their energies agreed within 0.13 meV per atom in nine of ten, but about one magnetic run in fifty ended in another state."}, "notes": ["The hull is built from a list of measured and predicted phases of these elements, in the same method. Most of those were relaxed by a learned potential and then loosely by DFT, which in a few left the potential's cell as it was.", "A label such as F1 counts that element's sites, in the structure's order.", "The formation energy is relative to hcp Zn, O₂ molecules and F₂ molecules.", "Its gap is called direct or indirect in the zone of the magnetic cell, which is twice as large as the crystal's primitive cell and folds its bands.", "Where the moments lie on non-metals, the gap in r²SCAN+rVV10 can be far narrower than a hybrid functional's.", "r²SCAN+rVV10 can choose the wrong magnetic order, or give one to a crystal that really has none."], "caution": "Some of these results are doubtful; see the notes after them.", "structure": {"cell": {"a": 5.417, "b": 3.12, "c": 12.042, "beta": 98.16}, "sites": [["Zn", "4i", 0.2203, 0, 0.1689], ["O", "4i", 0.0345, 0, 0.5496], ["F", "4i", 0.1381, 0, 0.9108], ["F", "4i", 0.421, 0, 0.7506]], "relaxed_in": "r²SCAN+rVV10", "before_relaxation": {"source": "a calculated one from the Alexandria database", "space_group": "C2/m", "cell": {"a": 5.549, "b": 3.203, "c": 12.954, "beta": 95.13}, "sites": [["Zn", "4i", 0.2022, 0, 0.1713], ["O", "4i", 0.0484, 0, 0.5447], ["F", "4i", 0.1466, 0, 0.9034], ["F", "4i", 0.4486, 0, 0.7537]]}}, "values": {"formation_energy_eV_per_atom": -1.91, "energy_above_hull_meV_per_atom": 71, "cohesive_energy_eV_per_atom": 3.49, "band_gap_eV": 2.72, "gap_is_direct": false, "least_direct_gap_eV": 2.91, "density_g_per_cm3": 3.94, "volume_Å3_per_atom": 12.59, "magnetic_order": "antiferromagnetic", "kind_of_order_is_decided_in_this_method": true, "net_moment_μB_per_formula_unit": 0.0, "dimensions_of_bonding": 2, "is_polar": false, "nearest_neighbours_Å": {"O–O": 1.2, "Zn–F": 2.04}, "neighbours": {"Zn": "6 F (5 at 2.04 and 1 at 2.05 Å) [ZnF₆ octahedron, angles 80 to 100°]", "O": "1 O at 1.20 Å", "F1": "3 Zn at 2.04 Å", "F2": "3 Zn (2 at 2.04 and 1 at 2.05 Å)"}, "shortest_distances_of_other_pairs_Å": {"Zn–Zn": 3.12}, "lowest_mixture_of_other_formulas": [{"formula": "ZnF2", "space_group": "P4_2/mnm", "share_of_atoms": 0.75, "formation_energy_eV_per_atom": -2.619, "structure_is_from": "the Materials Project"}, {"formula": "O2", "space_group": "C2/m", "share_of_atoms": 0.25, "formation_energy_eV_per_atom": -0.068, "structure_is_from": "the Materials Project"}], "energy_above_that_mixture_meV_per_atom": 71}, "notes_on_the_results": {"notes": ["DFT reaches this structure both by itself and after a learned potential has taken the relaxation's first steps. No distortion of lower symmetry was looked for, except any that an order of spins or orbitals brings, so the crystal may be unstable against one.", "Through its 6 F, Zn shares edges with 6 Zn. That count leaves out O.", "The strongest bonds, judged by their lengths, form layers and separate O₂ groups, and the shortest contact between those is F–F at 2.79 Å. That joins two of one kind of part, and not parts of different kinds.", "Another structure of this formula, one from Alexandria in space group C2/m too but with its atoms arranged differently, lies 21 meV per atom above the crystal.", "In its magnetic order, a distortion strains the crystal by up to 0.7% and shifts atoms by up to 0.05 Å, which is averaged out in the structure that is given."]}, "run_times": {"relaxation_and_ground_state": ["The learned potential PET-MAD, first guess at the structure, which DFT may not use (8 atoms): 11 s on 4 vCPUs (Intel Xeon).", "r²SCAN+rVV10 single point, 13 runs: from 4 s (8 atoms, 64 k-points, light settings) to 11 s (8 atoms, 192 k-points, spin-polarised, light settings) on 4 vCPUs (AMD EPYC), summing to 99 s.", "r²SCAN+rVV10 single point, 7 runs (spin-polarised, light settings): from 4 s (16 atoms, 50 k-points) to 9 s (16 atoms, 96 k-points) on 16 vCPUs (AMD EPYC), summing to 47 s.", "r²SCAN+rVV10 relaxation, 9 runs (spin-polarised): from 4 s (8 atoms, 80 k-points, 2 steps) to 23 s (16 atoms, 216 k-points, 7 steps) on 16 vCPUs (AMD EPYC), summing to 93 s.", "r²SCAN+rVV10 single point with band energies, 2 runs (16 atoms, 216 k-points, spin-polarised): 20 s (bands at 182 k-points) and 20 s (bands at 77 k-points) on 16 vCPUs (AMD EPYC).", "Together these used 55 vCPU-minutes."]}}